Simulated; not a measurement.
{"formula": "Na3Sc2AlSe6", "space_group": "C2/m", "property": "orbital make-up of the electronic states", "method": {"name": "r²SCAN, with Löwdin's projections of the states", "program": "our DFT code", "known_error": "In our tests on 61 crystals, our DFT code and VASP agreed within 0.05 eV on a centre and 1 point on a share nine times in ten, but another choice of orbitals often changes a share by 10 to 60% of itself, and typically moves a centre by 0.1 eV, or by 0.3 for an early metal's d and 0.7 for a metal's p."}, "notes": ["Our DFT code projects the states on free atoms' orbitals, made orthogonal by Löwdin's method, and our own script averages over energy, so counts and shares are approximate.", "A shell's centre is the mean energy of the middle 80% of its filled states, over all its element's atoms, and its marks are the means around their 10% and 90% points. Its count includes its share of the bonds, so a formally empty shell has one too.", "Energies are from the valence-band top, and states are counted down to −17 eV. A shell may have gaps between its marks, so its centre is a mean and needn't be a level. Weight in a distant band can pull a mark far out, and the centre too.", "The shares of the highest filled and the lowest empty state are means over any states that are degenerate with them. Those within 0.3 eV can differ, since a flatter band nearby can outweigh that state.", "The rest of the states lies in shells that aren't named, such as most elements' outer s, or in no orbital, as between the atoms. Most metals' empty p shells aren't projected on, so their neighbours' counts and shares take in part of that weight.", "The d shell of Sc is wide enough to take in part of the neighbours' states, so its weight in the filled states can be too high.", "These states are calculated without spin–orbit coupling, which would split Se 4p.", "The remaining notes are on the crystal's structure and ground state.", "The gap in r²SCAN is typically 20 to 30% too narrow, by our tests."], "values": {"filled_shells": {"Sc 3d": {"electrons_per_atom": 1.6, "centre_eV": null, "lower_mark_eV": null, "upper_mark_eV": -1.1}, "Al 3p": {"electrons_per_atom": 1.7, "centre_eV": null, "lower_mark_eV": null, "upper_mark_eV": -1.9}, "Se 4p": {"electrons_per_atom": 4.9, "centre_eV": -2.03, "lower_mark_eV": -3.8, "upper_mark_eV": -0.7}}, "shares_within_0.3_eV_of_the_valence_band_top_percent": {"Se 4p": 94, "Sc 3d": 3, "Al 3p": 2, "the rest": 2}, "shares_within_0.3_eV_of_the_conduction_band_bottom_percent": {"Sc 3d": 72, "Se 4p": 7, "the rest": 21}, "shares_of_the_highest_filled_state_percent": {"Se 4p": 96, "Al 3p": 2, "Sc 3d": 1, "the rest": 1}, "shares_of_the_lowest_empty_state_percent": {"Sc 3d": 72, "Se 4p": 4, "the rest": 24}}, "structure": {"cell": {"a": 6.718, "b": 11.64, "c": 7.227, "beta": 108.09}, "sites": [["Na", "2a", 0, 0, 0], ["Na", "4g", 0, 0.3306, 0], ["Sc", "4h", 0, 0.1663, 0.5], ["Al", "2d", 0, 0.5, 0.5], ["Se", "4i", 0.2521, 0, 0.7138], ["Se", "8j", 0.2314, 0.3399, 0.7143]], "relaxed_in": "r²SCAN", "starting_structure": "a calculated one from the Alexandria database"}, "ground_state": {"method": "r²SCAN", "program": "our DFT code", "energy_above_hull_meV_per_atom": 36, "magnetic_order": "none"}, "notes_on_the_results": {"notes": ["Part of Sc 3d lies far down, among the s bands, which pull its lower mark down to −8.2 eV, and can pull its centre too, which comes out at −2.26 eV, so neither is given as a value.", "Part of Al 3p lies far down, among the s bands, which pull its lower mark down to −12.3 eV, and can pull its centre too, which comes out at −6.26 eV, so neither is given as a value."]}, "run_times": {"this_property": ["Our DFT code, r²SCAN single point with density of states (12 atoms, 100 k-points, 800-point k-mesh for the density of states): 49 s on 16 vCPUs (Intel Xeon)."]}}